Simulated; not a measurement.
{"formula": "NpRhIr2B2", "space_group": "Cmmm", "property": "magnetic ground state among collinear orders", "method": {"name": "r²SCAN", "program": "dft", "known_error": "On compounds of Ce, Yb and the actinides in our tests, it told rightly whether a magnet has a net moment or is an antiferromagnet in 29 of 41, and gave moments to 30 of 43 that have no magnetic order."}, "notes": ["The moments are spins alone, and a site's is that within a sphere whose radius is about 0.4 of its atom's shortest bond.", "The values with spin–orbit coupling rest on a further run, with no atom moved and the spins started along c. All the others leave it out. A small change in an actinide's spin doesn't show that the coupling matters little.", "The polarisation is averaged over about 0.1 eV.", "A partly filled 5f shell has several states in r²SCAN, and a calculation can end in one that is up to 0.1 eV per atom above the lowest, with another gap and another ranking of the magnetic orders. In our tests, r²SCAN's volumes for metals with moments on uranium, plutonium or americium ran from 6% too small to 15% too large.", "The moments on neptunium are the spins alone, without the orbital moment, which opposes the spin and is usually as large or larger. The real moments on neptunium, and their order, may be quite different, and in many such metals they vanish.", "DFT can miss strong correlation in the 5f bands of neptunium, so the real states at the Fermi level may be quite different.", "r²SCAN can give a metal moments that are too large, or that the real one lacks, and can choose the wrong order."], "caution": "Some of these results are doubtful; see the notes after them.", "values": {"magnetic_order": "ferromagnetic", "kind_of_order_is_decided_in_this_method": false, "net_moment_μB_per_formula_unit": 3.84, "magnetisation_T": 0.55, "site_moments_μB": {"Np": 3.63, "Rh": 0.03, "Ir": -0.04}, "spin_polarisation_at_fermi_level_percent": 17, "with_spin_orbit": {"sizes_of_spin_moments_μB": {"Np": 3.44}, "net_spin_moment_μB_per_formula_unit": 3.6}, "without_it_on_the_same_k_points": {"sizes_of_spin_moments_μB": {"Np": 3.64}, "net_spin_moment_μB_per_formula_unit": 3.83}, "list_of_orders": [{"order": "parallel spins", "energy_meV_per_magnetic_atom": 0}, {"order": "spins opposed in none of the Np–Np pairs at 3.07 Å and half at 5.50 Å", "energy_meV_per_magnetic_atom": 1.7}, {"order": "spins opposed in none of the Np–Np pairs at 3.07 Å and all at 5.50 Å", "energy_meV_per_magnetic_atom": 7.3}, {"order": "spins opposed in half of the Np–Np pairs at 3.07 Å and half at 5.50 Å", "energy_meV_per_magnetic_atom": 122}, {"order": "spins opposed in all of the Np–Np pairs at 3.07 Å and half at 5.50 Å", "energy_meV_per_magnetic_atom": 269}]}, "structure": {"cell": {"a": 5.518, "b": 9.505, "c": 3.075}, "sites": [["Np", "2a", 0, 0, 0], ["Rh", "2c", 0.5, 0, 0.5], ["Ir", "4f", 0.25, 0.25, 0.5], ["B", "4i", 0, 0.3337, 0]], "relaxed_in": "r²SCAN", "starting_structure": "a guess, made by putting other elements into another crystal's structure, and relaxing or resizing it with learned potentials"}, "ground_state": {"method": "r²SCAN", "program": "dft", "energy_above_hull_meV_per_atom": 0}, "notes_on_the_results": {"notes": ["By their coarse meshes of k-points, the list's energies can be several meV off.", "The magnetic order is undecided, since the lowest states are too close to rank with confidence. One of them has opposed spins and no net moment, and the values are for another.", "This is the lowest state found from eight collinear starts. The list's distances and energies, per Np, are from rougher runs with fewer k-points, on the structure relaxed from parallel spins. With the two compared states relaxed and with the full k-points, the best other state lies 0.5 meV per Np higher. The list leaves out further states, from +124 up."]}}